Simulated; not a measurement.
{"formula": "MgHfIrIn", "space_group": "P4mm", "property": "Bader charges", "method": {"name": "r²SCAN, with Bader's analysis of the density", "program": "our DFT code", "known_error": "In our tests on over 100 crystals, our DFT code's and VASP's mean charges of an element differed by 0.01 e in the median, and by about 0.3 e at most, in perchlorates, where our DFT code's match a calculation with all the electrons."}, "notes": ["A Bader charge is not an oxidation state: in a salt it's usually smaller, and in an alloy it also counts how the atoms share the space.", "Our own script averages the atoms' charges, and gives any maximum of the density on a bond between two like atoms of a non-metal or metalloid to those atoms.", "Electrons between the atoms, as in an electride, count as an atom's unless the density has a maximum there.", "The values leave out spin–orbit coupling."], "caution": "The crystal's structure or ground state is in some doubt; see the notes after the results.", "values": {"mean_charges_e": {"Mg": 1.58, "Hf": 1.46, "Ir": -2.1, "In": -0.95}, "mean_basin_volumes_Å3": {"Mg": 5.9, "Hf": 14.3, "Ir": 26.9, "In": 28.2}}, "structure": {"cell": {"a": 3.152, "c": 7.587}, "sites": [["Mg", "1a", 0, 0, 0], ["Hf", "1a", 0, 0, 0.4258], ["Ir", "1b", 0.5, 0.5, 0.2154], ["In", "1b", 0.5, 0.5, 0.7167]], "relaxed_in": "r²SCAN", "starting_structure": "a calculated one from the Alexandria database"}, "ground_state": {"method": "r²SCAN", "program": "our DFT code", "energy_above_hull_meV_per_atom": 59, "magnetic_order": "ferromagnetic", "kind_of_order_is_decided_in_this_method": false}, "notes_on_the_results": {"notes": ["The remaining notes are on the crystal's structure and ground state.", "The magnetic order is undecided, since the lowest states are too close to rank with confidence. DFT often gives a metal weak moments that the real one lacks, so this one's may not be real."]}, "run_times": {"this_property": ["Our DFT code, r²SCAN single point with Bader charges (4 atoms, 2,700 k-points, spin-polarised): 1.9 min on 4 vCPUs (AMD EPYC)."]}}